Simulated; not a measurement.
{"series": "Reduction of V(V) with 5 × fluoride, at a net charge of q, to V(IV), with no proton", "what_changes": "the net charge q, by protons", "about": "These values are gathered from the members' own records, and the series may have further members that aren't given here. A pair of members is compared in the methods that have both. The methods disagree on it if two put it in opposite orders, each by more than any stated margin, and it's otherwise too close to tell if one is within that margin. Signs are counted likewise. A percentage is null where the mean size is within the margin. Agreement between methods doesn't show that they're right.", "quantities": [{"quantity": "standard potential against the hydrogen electrode, in V, with no outer waters", "methods_and_checks": ["Single points in def2-TZVPD and SMD water, with any CCSD(T) in a local approximation (DLPNO) and near its basis limit, on B3LYP-D4's structures and vibrations of the lowest forms that a learned potential proposed, at 25 °C. Each species' form was chosen by ωB97M-V, allowing for outer waters, and so needn't be its lowest without them, or in another method. Against 76 potentials that were measured, or follow from measured constants, ωB97M-V's values with no outer waters were 0.47 V off on average (83% of their mean size), with a mean error of +0.43. The other methods' average misses were: PBE0-D3(BJ) 0.36, r²SCAN-D4 0.27, LC-ωPBE-D3(BJ) 0.44, CCSD(T) 0.29 (on 12). Between like-charged cases that differ only in the ion or the ligand, the 104 changes were off by 29% of their measured mean size, and 99% of the 83 of 0.2 V or more had the right sign. Within one oxidation state, the 46 changes were off by 18% of their measured mean size, and 100% of the 35 of 0.2 V or more had the right sign. The check of ωB97M-V, whose marks were 0.3 V, 50% and 85%, was missed."], "members": [{"member": "q = 0", "note": "[VF₅(H₂O)] + e⁻ ⇌ [VF₅(H₂O)]⁻.", "ωB97M-V": 2.61, "PBE0-D3(BJ)": 2.2, "r²SCAN-D4": 1.43, "LC-ωPBE-D3(BJ)": 2.43}, {"member": "q = −1", "note": "[VF₅(OH)]⁻ + e⁻ ⇌ [VF₅(OH)]²⁻.", "ωB97M-V": 1.77, "PBE0-D3(BJ)": 1.33, "r²SCAN-D4": 0.59, "LC-ωPBE-D3(BJ)": 1.6}], "agreement": {"margin": 0.05, "all methods": {"on_each_member's_sign": {"agree": 2, "disagree": 0}, "on_each_pair's_order": {"agree": 1, "disagree": 0}}, "PBE0-D3(BJ) against ωB97M-V": {"on_each_member's_sign": {"agree": 2, "disagree": 0}, "on_each_pair's_order": {"agree": 1, "disagree": 0}, "mean_difference": -0.425, "mean_absolute_difference_as_percent_of_the_mean_size": 19.4, "mean_absolute_difference_in_changes_between_members_as_percent_of_their_mean_size": 3.6}, "r²SCAN-D4 against ωB97M-V": {"on_each_member's_sign": {"agree": 2, "disagree": 0}, "on_each_pair's_order": {"agree": 1, "disagree": 0}, "mean_difference": -1.18, "mean_absolute_difference_as_percent_of_the_mean_size": 53.9, "mean_absolute_difference_in_changes_between_members_as_percent_of_their_mean_size": 0.0}, "LC-ωPBE-D3(BJ) against ωB97M-V": {"on_each_member's_sign": {"agree": 2, "disagree": 0}, "on_each_pair's_order": {"agree": 1, "disagree": 0}, "mean_difference": -0.175, "mean_absolute_difference_as_percent_of_the_mean_size": 8.0, "mean_absolute_difference_in_changes_between_members_as_percent_of_their_mean_size": 1.2}}}]}